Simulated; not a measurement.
{"formula": "CaSiO3", "space_group": "P-1", "property": "point defect", "of": {"defect": "interstitial Si"}, "method": {"name": "HSE06 supercell at one k-point, with the atoms held where r²SCAN left them after a search in PBEsol, and corrected for its size", "program": "VASP 6.6.1, with our DFT code for the band gap and the permittivities, and pydefect 0.10.1 for the correction", "known_error": "This sort of defect wasn't checked systematically, but donors' levels deeper than 0.1 eV were 0.3 eV from measured ones on average, and anion vacancies' 0.5 eV."}, "notes": ["Charges from +4 to −2 were calculated, in a supercell of 60 atoms whose images lie 9.5 Å apart. There, at one mean-value k-point, away from Γ, VASP relaxed 26 defect structures with PBEsol, and then, with r²SCAN, the best at each charge that the defect held. A relaxation stops, often at its first step in the second functional, once it is predicted to gain under 4 meV more in the first or 8 meV in the second, and that gain is counted. One that runs out of steps may have up to 50 meV left. The size correction (after Kumagai and Oba) uses a static permittivity of 6.8 to 7.3 by axis.", "Each charge's spin was chosen at a k-point that splits degenerate levels, and in PBEsol unless another came close there, so a higher one may be the true one. Only its likeliest places were calculated, so a lower one may have been missed. Only the nearest neighbours are listed, so longer bonds may be left out.", "The remaining notes are on the crystal's structure and ground state.", "The gap in r²SCAN is typically 20 to 30% too narrow, by our tests."], "caution": "Some of these results are doubtful; see the notes after them.", "values": {"host_band_gap_eV": 6.66, "stable_charges": null, "transition_levels": [{"charges": "+4/+2", "above_valence_band_eV": 2.54, "below_conduction_band_eV": 4.13}, {"charges": "+2/+1", "above_valence_band_eV": 4.61, "below_conduction_band_eV": 2.06}, {"charges": "+1/-1", "above_valence_band_eV": null, "below_conduction_band_eV": null}, {"charges": "-1/-2", "above_valence_band_eV": 5.74, "below_conduction_band_eV": 0.93}]}, "structure": {"cell": {"a": 7.075, "b": 7.32, "c": 7.925, "alpha": 103.42, "beta": 95.33, "gamma": 90.05}, "sites": [["Ca", "2i", 0.0289, 0.2509, 0.0054], ["Ca", "2i", 0.2602, 0.9235, 0.6996], ["Ca", "2i", 0.2633, 0.4293, 0.7039], ["Si", "2i", 0.2302, 0.5462, 0.3152], ["Si", "2i", 0.2308, 0.1119, 0.3149], ["Si", "2i", 0.4434, 0.7763, 0.103], ["O", "2i", 0.0346, 0.5634, 0.1983], ["O", "2i", 0.0357, 0.036, 0.1963], ["O", "2i", 0.2348, 0.1266, 0.5183], ["O", "2i", 0.2358, 0.6328, 0.5199], ["O", "2i", 0.2724, 0.3208, 0.2801], ["O", "2i", 0.2998, 0.731, 0.9288], ["O", "2i", 0.3298, 0.2267, 0.9021], ["O", "2i", 0.4063, 0.6293, 0.2296], ["O", "2i", 0.4075, 0.9877, 0.2273]], "relaxed_in": "r²SCAN", "starting_structure": "a measured one from the Crystallography Open Database"}, "ground_state": {"method": "r²SCAN", "program": "our DFT code", "energy_above_hull_meV_per_atom": 0, "magnetic_order": "none"}, "notes_on_the_results": {"notes": ["VASP then ran HSE06 on seven of the defect's structures and on the perfect cell, with the atoms held. Those are the states that were stable in r²SCAN or might become so, and the hybrid hasn't tested any other charge. The valence-band top is the perfect cell's highest level, moved by r²SCAN's step from its k-point to the true top, and the gap of 6.7 eV is HSE06's by our DFT code.", "The study in r²SCAN has these doubts. The closed shell at a charge of 0 came out unstable beside a stable open one, from whose structure it wasn't started. So a lower form or spin of it may have been missed, and its energy and levels aren't settled. The hybrid ran only on its structures, so a level beside a charge of 0 isn't settled here either.", "As the Fermi level rises through the gap, the defect's charge seems to go from +4 to +2, then +1, then −1, then −2. (+4/+2) lies 2.54 eV above the valence-band top and 4.13 eV below the conduction-band bottom. It takes more than one electron at once (negative U), and there the charge +3 lies 0.49 eV higher. (+2/+1) lies 4.61 eV above the valence-band top and 2.06 eV below the conduction-band bottom. (+1/−1) isn't settled, and came out 4.91 eV above the valence-band top and 1.75 eV below the conduction-band bottom. It takes more than one electron at once (negative U), and there the charge 0 lies 0.37 eV higher. (−1/−2) lies 5.74 eV above the valence-band top and 0.93 eV below the conduction-band bottom.", "Counting from the valence-band top, the study from r²SCAN's energies, in the same gap, has (+4/+2) at 2.49 eV; (+2/+1) at 4.47 eV; (+1/−1) at 4.78 eV; (−1/−2) at 5.69 eV. Not all of that study's levels are settled.", "At a charge of +2, it has 3 O at 1.74 to 1.79 Å. At a charge of +1, with one unpaired electron and 55% of the atoms' spin on one Si, it has 2 O at 1.76 to 1.80 Å, and 2 O atoms have moved 0.6 to 0.7 Å off their sites. At a charge of +4, it has 4 O at 1.61 to 1.69 Å, and 2 O atoms have moved 0.8 to 0.9 Å towards it. At a charge of −1, with one unpaired electron and 53% of the atoms' spin on one Si, it has 1 O at 1.70 Å, and one O atom has moved 1.9 Å away from it. At a charge of −2, it has 1 O at 1.77 Å, and one O atom has moved 1.9 Å away from it.", "HSE06 often makes so wide a gap too narrow, by a few tenths of an eV or, in the widest, by over 2 eV, so levels may lie further from one edge or both than is given, and one just inside the true gap may be missed."]}, "run_times": {"this_property": ["Our DFT code, r²SCAN single point (30 atoms, 24 k-points): 17 s on 4 vCPUs (AMD EPYC).", "Our DFT code, HSE06 single point with band energies (30 atoms, 18 k-points, bands at 1 k-point): 2.3 min on 16 vCPUs (AMD EPYC).", "Our DFT code, r²SCAN single point with band energies (30 atoms, 48 k-points, bands at 4 k-points): 10 s on 16 vCPUs (AMD EPYC).", "Our DFT code, r²SCAN DFPT Γ-point phonons, permittivity and Born charges with their ground state (30 atoms, 24 k-points, further k-points of its own for the field's response): 79 s on 16 vCPUs (Intel Xeon).", "pydefect, finite-size charge corrections, 33 runs: 2 to 3 s each on 4 vCPUs, summing to 68 s.", "Its runs, timed or not, include those on the perfect crystal, and the semilocal search for the defect's structures."]}}